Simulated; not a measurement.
{"formula": "Hf3Co6Al2", "space_group": "Im-3m", "property": "magnetocrystalline anisotropy and orbital moments", "method": {"name": "r²SCAN with spin–orbit coupling, by second variation with a local stand-in for r²SCAN's exchange–correlation kernel in the spins' response", "program": "dft", "known_error": "We haven't tested its orbital moments against measurements."}, "notes": ["Orbital moments are means over a site's atoms, within atomic spheres, in second variation, and positive where parallel to the atom's spin.", "The finest k-mesh has 125 points, with 170 empty bands and a smearing of 0.1 eV.", "The remaining notes are on the crystal's structure and ground state.", "r²SCAN puts the magnetic metals Cr, Fe and Co too low in energy beside many of their compounds, so one that has been made can seem unstable, most of all where that element is among its competing phases.", "r²SCAN can give a metal moments that are too large, or that the real one lacks, and can choose the wrong order."], "values": {"anisotropy_constant_MJ_per_m3": null, "spin_magnetisation_T": 0.33, "orbital_moments_μB": {"spins along a": {"Hf": -0.024, "Co": 0.068}}}, "structure": {"cell": {"a": 8.504}, "sites": [["Hf", "12e", 0.2849, 0, 0], ["Co", "24h", 0, 0.3428, 0.3428], ["Al", "8c", 0.25, 0.25, 0.25]], "relaxed_in": "r²SCAN", "starting_structure": "a calculated one from the Alexandria database"}, "ground_state": {"method": "r²SCAN", "program": "dft", "energy_above_hull_meV_per_atom": 121, "magnetic_order": "ferromagnetic"}, "notes_on_the_results": {"notes": ["Spin–orbit coupling is added to the collinear state by second variation. In r²SCAN the spin moments within atomic spheres are Hf −0.21, Co 1.08, Al −0.06 μB.", "The crystal and its order are cubic, so to second order in the coupling no direction is favoured. The fourth-order constant that is left isn't calculated. In a metal it is usually some hundredths of a MJ/m³, but can be much more where an atom has a large orbital moment."]}, "run_times": {"this_property": ["r²SCAN single point with force-theorem magnetic anisotropy (22 atoms, 5×5×5 k-mesh, spin-polarised): 32 s on 16 vCPUs (AMD EPYC)."]}}